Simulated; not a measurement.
{"title": "Next cycle's ligand exchange, on α-cristobalite SiO₂(101) with 4.9 single silanols per nm²: first SnCl₄ binds at O–H and loses Cl as HCl; then H₂O replaces the grafted group's Cl with OH, releasing HCl (three times); and in this step Zr(NMe₂)₄ binds at the grafted group's O–H and loses NMe₂ as HNMe₂", "sort": "next cycle's ligand exchange", "process": "Steps of this sort occur in a precursor's half-cycle of atomic layer deposition. These molecules and this surface are one of many combinations that were calculated for comparison, and need not be a working process.", "equation": "Sn–O–H* + Zr(NMe₂)₄ → Sn–O–Zr(NMe₂)₃* + HNMe₂", "notation": "A star marks what is bound to the surface. The atoms before a grafted atom count the surface's hydrogens that its ligands have taken, and it may be bonded to more. NMe₂ is dimethylamido.", "surface": "α-cristobalite SiO₂(101) with 4.9 single silanols per nm², carrying the product of O–H* + SnCl₄ → O–SnCl₃* + HCl, and then of O–SnCl₃* + H₂O → O–SnCl₂(OH)* + HCl, and then of O–SnCl₂(OH)* + H₂O → O–SnCl(OH)₂* + HCl, and then of O–SnCl(OH)₂* + H₂O → O–Sn(OH)₃* + HCl. Its Sn atom is bonded to one O and one OH of the face's own", "molecules": ["SnCl₄, tin tetrachloride", "H₂O, water", "Zr(NMe₂)₄, tetrakis(dimethylamido)zirconium (TDMAZ)", "HNMe₂, dimethylamine"], "series": [{"series": "on α-cristobalite SiO₂(101) with 4.9 single silanols per nm²: first SnCl₄ binds at O–H and loses Cl as HCl; then H₂O replaces the grafted group's Cl with OH, releasing HCl (three times); and in this step M(NMe₂)₄ binds at the grafted group's O–H and loses NMe₂ as HNMe₂", "what_changes": "the central atom M", "here": "Zr"}, {"series": "on α-cristobalite SiO₂(101) with 4.9 single silanols per nm²: first SnCl₄ binds at O–H and loses Cl as HCl; then H₂O replaces the grafted group's Cl with OH, releasing HCl (three times); and in this step ZrL₄ binds at the grafted group's O–H and loses L as HL", "what_changes": "the ligand L", "here": "NMe₂"}, {"series": "on α-cristobalite SiO₂(101) with 4.9 single silanols per nm², at a grafted M–OH: Zr(NMe₂)₄ binds at O–H and loses NMe₂ as HNMe₂", "what_changes": "the hydroxide or amide that is grafted beneath", "here": "Sn(OH)₃"}], "method": {"slab": "The slab was cut from the bulk crystal, with two sheets of tetrahedra. Its lowest layers are held at the bulk's places, and their cut bonds are capped with H. Its top was annealed with the learned potential PET-MAD-S 1.6, and r²SCAN+rVV10 then chose among several forms. The cell has r²SCAN+rVV10's own lattice constants. For this record DFT relaxed all but the 40 held atoms of the slab's 118 (SnSi₃₂H₁₈O₆₇), in a periodic cell of 12.86 by 12.86 Å at 99° (1.63 nm²) that is 30 Å high. Any DFT that went into making the slab beforehand, as for its lattice constants, was done in our DFT code, another plane-wave PAW code.", "dft": "Plane-wave PAW DFT in VASP 6.6.1, with a cutoff of 500 eV, the Γ point alone, Gaussian smearing of 0.01 eV and a dipole correction. Each gas is one molecule in a box, at the same cutoff. The PAW datasets are VASP's C_GW_new, H_GW, N_GW_new, O_GW_new, Si, Sn_d and Zr_sv_GW, whose projectors are applied in real space on slabs. Structures were converged on r²SCAN+rVV10's own forces, to 0.03 eV/Å unless a doubt says otherwise, by our optimiser, in which a learned potential only chooses the next point. Each energy is then a single point from a fresh start, with its total moment held at a whole number. Where a closed shell on a slab had orbitals that polarise easily, or a narrow gap, a start with opposed moments was tried too, and a triplet if that won, if the gap was narrow or, in r²SCAN+rVV10, if one atom had filled and empty levels close together. A molecule with a small gap was tried at other total moments. Other methods began from r²SCAN+rVV10's moments, and on a slab kept an open shell's total. The lowest state is given, and that search can miss a lower one. The values in HSE06-D3(BJ), rev-vdW-DF2 and RPBE are such single points on r²SCAN+rVV10's structures, and not those methods' own minima or saddles. RPBE has no dispersion term, so can put a state that dispersion binds, as it does a large adsorbed molecule, far too high. Short launches in RPBE start each run, seed its spins, and print the charges of r²SCAN+rVV10's orbitals, which they then hold still. Their energies and forces, of which VASP can warn, aren't used.", "search": "Paths were searched with the potential PET-MAD (PET-MAD-S 1.6, learned from r²SCAN without spin), with D3(BJ) added. From 8 choices of reacting atoms it relaxed 209 poses with the bonds half made, tried to climb from 32 of them to saddles, and drove the bonds from 20 other starts, and found 27 paths, repeats included. The choices were of these sorts: at an OH bonded to one Sn, with that group's own hydrogen; at an OH bonded to one Sn, with the proton of a neighbour, an OH bonded to one Sn. A second learned potential made 178 further searches for saddles and relaxed 200 poses of the adsorbed gas. One of the lowest paths was then tried in DFT. A lower path, or another reaction altogether, may exist. Any barrier between the gas and the path's start wasn't searched for in DFT.", "clusters": "A value “on a cluster” is the slab's in HSE06-D3(BJ), plus the named method's less HSE06-D3(BJ)'s on C8H36N4O6Si2SnZr, which is cut from each structure around the reacting atoms, with H on its 7 cut bonds. A gas is its own cluster. Those runs are PySCF's, all-electron and scalar-relativistic (X2C), with density fitting and no counterpoise correction. The functionals are in x2c-TZVPPall with added diffuse functions, and the VV10 and rVV10 terms are evaluated on densities that were converged without them. Whatever the cluster leaves out, such as most of a molecule's binding by dispersion, stays the hybrid's. As a test of the cut, the change from r²SCAN+rVV10 to HSE06-D3(BJ) in the reaction energy differs by 0.11 eV between cluster and slab, or 6% of that value. In six other cases, ωB97M-V's values on a cluster lay a mean 0.07 eV (6%) from its values on the whole slab in our DFT code, mostly binding more, and 0.19 eV (25%) for one adsorption.", "zero_point_terms": "They are harmonic, from the vibrations of 16 atoms at and around the reacting bonds, with all the others held. Each is for r²SCAN+rVV10's own states, and needn't suit a method whose value is between others. None is given for a value whose free molecule isn't wholly among those atoms. DFT's are from central differences of 0.03 Å, which soften the turning of an X–H, so that a free H₂'s or HF's reads up to about 200i cm⁻¹. "}, "known_errors": ["This sort of step missed our check against measurements. Against 4 measured apparent activation energies, of silanes with silica's OH and of water with Al–CH₃, with zero-point terms added, r²SCAN+rVV10 was off by 0.27 eV on average (31% of their mean size), and too low in 2. On the same structures the error was 0.26 eV (30%) in HSE06-D3(BJ), 0.28 eV (33%) in rev-vdW-DF2, 0.48 eV (56%) in RPBE. Of 5 differences over 0.3 eV between those cases, r²SCAN+rVV10 had the right sign in 3, and was off by 0.45 eV (55%) on average. One reference was measured in supercritical CO₂, and one is our slope through two measured rates. No barrier of a metal precursor, or on a nitride, was checked. As a rough test of energies, one molecule's ligand exchanges in r²SCAN+rVV10 released this share of a whole cycle's measured heat, which includes the film's condensation: 72% for Al₂O₃. These checks, and any counts of repeated searches, are from calculations in our DFT code, another code. On our DFT code's structures for 81 cases, VASP's barriers and energies differed from that code's by a mean 0.016 eV in r²SCAN+rVV10 (1.4% of their mean size), by 0.009 eV or less in HSE06-D3(BJ) and RPBE (under 1%), and by 0.031 eV in rev-vdW-DF2 (3%). In the 38 quickest of 64 cases that were repeated whole, r²SCAN+rVV10's values differed by a median 0.013 eV (1%). But three of those searches ended with another path or site, and had values up to fourfold, or 1.5 eV, apart.", "In 97 random steps of this kind, searched with one potential, a second search with twice the tries found a path more than 0.1 eV lower, or one with no barrier, in 16, where barriers averaged 0.9 eV. Three slower ones hadn't ended, and neither search can find a mechanism that wasn't among its routes.", "In our DFT code, a finer k-mesh moved barriers and reaction energies by under 0.01 eV on average (under 1%), and by 0.17 eV at most.", "Energies are electronic ones, extrapolated to no smearing, with no zero-point, thermal or entropy terms and no spin–orbit coupling. They hold for this slab and coverage, and the slab's size wasn't varied for this case."], "doubts": ["Some of these results are doubtful; see the notes after them."], "reacting_bonds": {"site_and_mechanism": "at an OH bonded to one Sn, with that group's own hydrogen", "bonds_to_form": ["H113–N121", "Zr119–O111"], "bonds_to_break": ["O111–H113"], "bonds_free_to_break_or_stay": ["Zr119–N121"]}, "outcome": "No barrier was found along this path. DFT followed it downhill to the reacted state. It starts 0.15 eV below the reactants apart, with the gas's nearest atom 2.5 Å from one of the surface's. The gas can also stay whole, as the adsorbed complex, and the barrier from that is unknown. The path's largest rise is from the path's end to the products apart.", "values": [{"quantity": "barrier from the path's start to its end", "definition": "No saddle was found, in r²SCAN+rVV10. The other methods didn't test that.", "eV": {"r²SCAN+rVV10": 0.0}}, {"quantity": "largest rise", "definition": "Each method's own largest rise from one state to a later one, between the reactants and the products, among the states that it calculated, but for the adsorbed complex. In r²SCAN+rVV10 it's from the path's end to the products apart.", "eV": {"r²SCAN+rVV10": 1.24, "HSE06-D3(BJ)": 1.17, "rev-vdW-DF2": 1.19, "RPBE": 0.59, "ωB97M-V on a cluster": 1.28}, "agreement": "The slab's 3 methods with dispersion span 0.07 eV, or 6% of r²SCAN+rVV10's value.", "zero_point_term_to_add_eV": {"r²SCAN+rVV10": -0.07}}, {"quantity": "adsorption energy", "definition": "The energy of the adsorbed complex less that of the reactants apart. It's negative where the gas binds, before it reacts. Only places near the reacting sites were searched.", "eV": {"r²SCAN+rVV10": -2.68, "HSE06-D3(BJ)": -2.46, "rev-vdW-DF2": -2.37, "RPBE": -0.37, "ωB97M-V on a cluster": -2.74}, "agreement": "The slab's 3 methods with dispersion agree on the sign, and span 0.31 eV, or 12% of r²SCAN+rVV10's value. RPBE, without dispersion, has the same sign as r²SCAN+rVV10."}, {"quantity": "reaction energy", "definition": "The energy of the products apart less that of the reactants apart. It's negative where the step releases energy. The surface after was relaxed from this path's end, and may not be in its lowest form.", "eV": {"r²SCAN+rVV10": -1.98, "HSE06-D3(BJ)": -1.99, "rev-vdW-DF2": -1.83, "RPBE": -0.76, "ωB97M-V on a cluster": -2.0}, "agreement": "The slab's 3 methods with dispersion agree on the sign, and span 0.16 eV, or 8% of r²SCAN+rVV10's value. RPBE, without dispersion, has the same sign as r²SCAN+rVV10."}, {"quantity": "reaction energy to the lowest product found", "definition": "The same equation's energy, to the lowest product of a separate search over sites and conformers, which a learned potential proposed and DFT relaxed. No path to that product was calculated. This case's series take this value. Its route or site, before it relaxed: from another case's search, with the protons on and beside the graft free to move. In it O103 is bonded to Si81, Zr119 and Sn110; O104 is bonded to H115 and Si82; H107 is bonded to O111; O111 is bonded to H107 and Sn110; O114 is bonded to H116, Sn110 and Zr119; H115 is bonded to O104; H116 is bonded to O114; O117 is bonded to H118 and Sn110; H118 is bonded to O117; Zr119 is bonded to N139, N130, O103, N148, O114 and C140.", "eV": {"r²SCAN+rVV10": -2.41, "HSE06-D3(BJ)": -2.31, "rev-vdW-DF2": -2.14, "RPBE": -0.74}, "agreement": "The slab's 3 methods with dispersion agree on the sign, and span 0.27 eV, or 11% of r²SCAN+rVV10's value. RPBE, without dispersion, has the same sign as r²SCAN+rVV10."}, {"quantity": "reaction energy before anything leaves", "definition": "The energy of the path's end less that of the reactants apart.", "eV": {"r²SCAN+rVV10": -3.21, "HSE06-D3(BJ)": -3.16, "rev-vdW-DF2": -3.02, "RPBE": -1.35, "ωB97M-V on a cluster": -3.28}, "agreement": "The slab's 3 methods with dispersion agree on the sign, and span 0.19 eV, or 6% of r²SCAN+rVV10's value. RPBE, without dispersion, has the same sign as r²SCAN+rVV10."}, {"quantity": "desorption energy of what leaves", "definition": "The energy of the products apart less that of the path's end. It includes the surface's relaxation afterwards, and no barrier to it was searched for.", "eV": {"r²SCAN+rVV10": 1.24, "HSE06-D3(BJ)": 1.17, "rev-vdW-DF2": 1.19, "RPBE": 0.59, "ωB97M-V on a cluster": 1.28}, "agreement": "The slab's 3 methods with dispersion agree on the sign, and span 0.07 eV, or 6% of r²SCAN+rVV10's value. RPBE, without dispersion, has the same sign as r²SCAN+rVV10.", "zero_point_term_to_add_eV": {"r²SCAN+rVV10": -0.07}}], "notes": ["In the search for the lowest product the protons around the graft could move. So its bridging O usually keeps an H, with a neighbouring group having lost one instead, and the graft can gain a further bond to the surface. The equation shows neither.", "HSE06-D3(BJ)'s exact exchange is on VASP's coarser grid (PRECFOCK = Fast). "], "states": {"about": "All of these are r²SCAN+rVV10's, unless a key names another method. An atom's number is its place in the cell, and a bonded neighbour is any atom within about 1.3 times the sum of the covalent radii, which at a saddle can be a mere contact. Energies count from the surface before the step, with any arriving gas far away. Stiff vibrations are the harmonic ones above 1300 cm⁻¹, of the atoms around the reacting bonds alone. A slab's gap and edges are those of the whole thin slab at its k-points, surface states and underside included, so they aren't the material's own. Where a molecule has no bound empty level, its LUMO is a state of its box. The dipole is the whole cell's, and is positive where its positive end is on top. Bader's charges are from VASP's smooth valence density, in basins that critic2 found, and in tests lay up to 0.23 e from those of our DFT code (about 6% of Si's, and 10% of H's). ", "in_order": [{"state": "the surface before the step", "is": "a minimum", "lengths_Å": {"O111–H113": 0.97}, "stiff_vibrations_per_cm": [3759], "bonded_neighbours_Å": {"O111": "H113 0.97, Sn110 1.99", "H113": "O111 0.97"}, "bader_charges_e": {"O111": -1.25, "H113": 0.65}, "gap_eV": {"r²SCAN+rVV10": 4.95, "HSE06-D3(BJ)": 6.18}, "band_edges_from_the_vacuum_eV": {"r²SCAN+rVV10": {"highest_filled": -7.86, "lowest_empty": -2.91}, "HSE06-D3(BJ)": {"highest_filled": -8.82, "lowest_empty": -2.64}}, "dipole_e_Å": 0.1}, {"state": "the arriving gas", "is": "a molecule of ZrC₈H₂₄N₄", "lengths_Å": {"Zr119–N121": 2.06}, "bonded_neighbours_Å": {"Zr119": "N139 2.06, N121 2.06, N148 2.06, N130 2.06", "N121": "C122 1.44, C120 1.45, Zr119 2.06"}, "bader_charges_e": {"Zr119": 2.34, "N121": -1.3}, "homo_lumo_gap_eV": {"r²SCAN+rVV10": 4.11, "HSE06-D3(BJ)": 4.74}}, {"state": "the adsorbed complex", "is": "a minimum off the path, the lowest that was found with the gas whole, which may lie at another site", "energy_eV": -2.68, "lengths_Å": {"Zr119–N121": 2.07, "N130–Sn110": 2.14, "Zr119–O117": 2.33}, "bonded_neighbours_Å": {"Sn110": "O98 2.00, O114 2.00, O117 2.06, O111 2.11, O103 2.36, N130 2.14", "O117": "H118 0.96, Sn110 2.06, Zr119 2.33", "Zr119": "N148 2.07, N121 2.07, N139 2.08, N130 2.46, O117 2.33, O111 2.39", "N121": "C120 1.44, C122 1.45, Zr119 2.07", "N130": "C131 1.47, C129 1.47, Sn110 2.14, Zr119 2.46"}, "bader_charges_e": {"Sn110": 2.48, "O117": -1.32, "Zr119": 2.43, "N121": -1.3, "N130": -1.25, "sum over the atoms from the gas": 0.25}, "gap_eV": {"r²SCAN+rVV10": 2.51, "HSE06-D3(BJ)": 3.35}, "dipole_e_Å": 0.25, "other_bonds_since_the_reactants": "Sn110–N130 and O117–Zr119 formed"}, {"state": "the path's start", "is": "no minimum, but the point from which DFT's free relaxation began, as the potential's search placed it", "energy_eV": -0.15, "lengths_Å": {"H113–N121": 3.44, "Zr119–O111": 5.51, "O111–H113": 0.97, "Zr119–N121": 2.06}}, {"state": "the path's end", "is": "a minimum", "energy_eV": -3.21, "lengths_Å": {"H113–N121": 1.03, "Zr119–O111": 2.03, "O111–H113": 2.9, "Zr119–N121": 2.39}, "bonded_neighbours_Å": {"O111": "Zr119 2.03, Sn110 2.06", "H113": "N121 1.03", "Zr119": "O111 2.03, N139 2.03, N130 2.03, N148 2.35, N121 2.39", "N121": "H113 1.03, C120 1.47, C122 1.48, Zr119 2.39"}, "bader_charges_e": {"O111": -1.28, "H113": 0.49, "Zr119": 2.4, "N121": -1.24}, "gap_eV": {"r²SCAN+rVV10": 3.68, "HSE06-D3(BJ)": 4.58}, "dipole_e_Å": 0.87, "other_bonds_since_the_reactants": "Sn110–N148 formed, and O103–Sn110 parted"}, {"state": "the surface after the step", "is": "a minimum", "lengths_Å": {"Zr119–O111": 2.03}, "bonded_neighbours_Å": {"O111": "Zr119 2.03, Sn110 2.04", "Zr119": "N130 2.02, N139 2.02, N148 2.32, O111 2.03, O97 2.39, H112 2.36"}, "bader_charges_e": {"O111": -1.29, "Zr119": 2.39}, "gap_eV": {"r²SCAN+rVV10": 3.74, "HSE06-D3(BJ)": 4.64}, "band_edges_from_the_vacuum_eV": {"r²SCAN+rVV10": {"highest_filled": -5.43, "lowest_empty": -1.69}, "HSE06-D3(BJ)": {"highest_filled": -6.04, "lowest_empty": -1.4}}, "dipole_e_Å": 0.65, "other_bonds_since_the_reactants": "O97–Zr119 and Sn110–N148 formed, and O103–Sn110 parted"}, {"state": "the leaving gas", "is": "a molecule of C₂H₇N", "lengths_Å": {"H113–N121": 1.01}, "bonded_neighbours_Å": {"H113": "N121 1.01", "N121": "H113 1.01, C122 1.45, C120 1.45"}, "bader_charges_e": {"H113": 0.39, "N121": -1.14}, "homo_lumo_gap_eV": {"r²SCAN+rVV10": 5.13, "HSE06-D3(BJ)": 5.61}}]}, "structures": {"about": "Positions in Å of the reacting groups and the atoms that hold them, with the vacuum along +z. The slab is periodic in its plane, so two bonded atoms may be printed a cell apart. The minima and saddles are r²SCAN+rVV10's.", "the path's start": "Sn110 2.66 11.37 15.34; O111 3.70 9.68 15.55; H113 3.41 9.25 16.37; Zr119 4.03 8.70 20.97; C120 3.39 6.56 18.95; N121 2.92 7.83 19.46; C122 1.62 8.19 18.94; H123 2.68 5.74 19.17; H124 3.52 6.58 17.85; H125 4.35 6.28 19.39; H126 1.63 8.27 17.84; H127 1.31 9.16 19.33; H128 0.86 7.44 19.19; C129 5.83 6.97 22.95; N130 4.54 7.22 22.33; C131 3.53 6.33 22.86; H132 6.16 5.93 22.80; H133 6.60 7.62 22.52; H134 5.80 7.14 24.04; H135 2.57 6.49 22.36; H136 3.36 6.49 23.94; H137 3.80 5.27 22.73; C138 6.35 9.67 18.92; N139 5.72 9.58 20.22; C140 6.48 10.24 21.26; H141 5.75 9.14 18.18; H142 7.36 9.24 18.92; H143 6.45 10.72 18.60; H144 5.97 10.15 22.23; H145 7.48 9.82 21.39; H146 6.59 11.32 21.07; C147 3.03 11.55 22.03; N148 2.83 10.13 21.84; C149 1.65 9.65 22.52; H150 3.95 11.88 21.56; H151 2.20 12.13 21.60; H152 3.08 11.81 23.10; H153 1.52 8.57 22.36; H154 1.70 9.81 23.61; H155 0.74 10.14 22.15", "the path's end": "Sn110 2.09 11.15 15.67; O111 3.33 9.55 15.31; H113 4.45 6.88 15.11; Zr119 3.65 8.65 17.10; C120 4.78 5.54 16.60; N121 3.95 6.57 15.95; C122 2.66 6.02 15.52; H123 4.33 5.25 17.55; H124 4.87 4.65 15.97; H125 5.78 5.95 16.79; H126 2.79 5.19 14.81; H127 2.06 6.79 15.04; H128 2.11 5.65 16.39; C129 2.61 6.93 19.29; N130 2.18 7.83 18.23; C131 0.74 7.87 18.10; H132 2.22 5.91 19.13; H133 3.70 6.86 19.32; H134 2.26 7.26 20.28; H135 0.44 8.58 17.33; H136 0.26 8.19 19.05; H137 0.33 6.88 17.85; C138 6.56 9.05 16.87; N139 5.55 8.66 17.83; C140 6.12 8.36 19.13; H141 6.13 9.23 15.87; H142 7.33 8.27 16.74; H143 7.08 9.98 17.17; H144 5.35 8.13 19.86; H145 6.81 7.50 19.08; H146 6.70 9.21 19.51; C147 4.25 11.68 17.74; N148 3.03 10.85 17.63; C149 2.17 11.11 18.79; H150 4.90 11.53 16.87; H151 4.00 12.74 17.80; H152 4.81 11.40 18.64; H153 1.25 10.54 18.72; H154 2.70 10.82 19.72; H155 1.92 12.17 18.87"}, "notes_on_the_results": {"doubts": ["The prepared hydroxide is metastable. "]}, "run_times": ["search for the lowest product with the learned potential PET-MAD and D3(BJ), 5 runs (117 to 155 atoms): 303 to 871 s each on 16 vCPUs (AMD EPYC, Intel Xeon).", "first guesses at the step's saddles with the learned potential PET-MAD and D3(BJ), 5 runs (117 to 155 atoms): 368 to 701 s each on 16 vCPUs (AMD EPYC, Intel Xeon).", "relaxations with a learned potential, and not DFT, 6 runs (115 to 155 atoms): 22 to 73 s each on one shared H100.", "checks of the proposed structures with the learned potential PET-MAD and D3(BJ), 6 runs (117 to 155 atoms): 37 to 737 s each on 8 vCPUs (AMD EPYC, Intel Xeon).", "search for the step's paths with the learned potential PET-MAD and D3(BJ) (155 atoms): 6,565 s on 16 vCPUs (AMD EPYC).", "searches for saddles and their ends with a learned potential, and not DFT, 3 runs (155 atoms): 44 to 311 s each on one shared H100.", "relaxations with the learned potential PET-MAD and D3(BJ), 2 runs (145 atoms): 87 to 474 s each on 16 vCPUs (AMD EPYC).", "single points of a molecule or a capped cluster in HSE06-D3(BJ), ωB97M-V, r²SCAN+rVV10, in a triple-zeta basis, in PySCF, 2 runs (10 to 21 atoms): 35 to 216 s each on 8 vCPUs (AMD EPYC).", "single points of a molecule or a capped cluster in HSE06-D3(BJ), ωB97M-V, r²SCAN+rVV10, in a triple-zeta basis, in PySCF (37 atoms): 373 s on 16 vCPUs (AMD EPYC).", "single points of a molecule or a capped cluster in HSE06-D3(BJ), ωB97M-V, r²SCAN+rVV10, in a triple-zeta basis, in PySCF, in which at least one calculation stopped for want of memory, 2 runs (58 atoms): 507 to 1,071 s each on 32 vCPUs (Intel Xeon).", "single points of a molecule or a capped cluster in HSE06-D3(BJ), ωB97M-V, r²SCAN+rVV10, in a triple-zeta basis, in PySCF, 2 runs (58 atoms): 757 to 915 s each on 60 vCPUs (AMD EPYC, Intel Xeon).", "single points of a molecule or a capped cluster in HSE06-D3(BJ), ωB97M-V, r²SCAN+rVV10, in a triple-zeta basis, in PySCF (48 atoms): 885 s on 32 vCPUs (Intel Xeon)."]}